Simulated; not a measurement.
{"formula": "Ba2Fe4CP3", "space_group": "Amm2", "property": "magnetic moments under pressure", "method": {"name": "r²SCAN, from cells of slightly less and more volume with the shape and atoms relaxed, at 0 K", "program": "dft", "known_error": "In our tests of r²SCAN on three strongly magnetic metals, the net moment's fall with pressure was within 12% of the measured one in two of them, but three times too small in YFe₂, and in 29 crystals whose d ln m/d ln V was 1 or more, another meta-GGA found no magnetic order in half, and typically differed by a factor of two in the rest."}, "notes": ["The remaining notes are on the crystal's structure and ground state.", "r²SCAN puts the magnetic metals Cr, Fe and Co too low in energy beside many of their compounds, so one that has been made can seem unstable, most of all where that element is among its competing phases.", "r²SCAN can give a metal moments that are too large, or that the real one lacks, and can choose the wrong order."], "structure": {"cell": {"a": 5.304, "b": 5.394, "c": 12.479}, "sites": [["Ba", "2a", 0, 0, 0], ["Ba", "2b", 0.5, 0, 0.5024], ["Fe", "8f", 0.2388, 0.2412, 0.7419], ["C", "2a", 0, 0, 0.683], ["P", "2a", 0, 0, 0.3474], ["P", "2b", 0.5, 0, 0.1492], ["P", "2b", 0.5, 0, 0.8397]], "relaxed_in": "r²SCAN", "starting_structure": "a calculated one, made by putting other elements into a structure from the Materials Project or the Crystallography Open Database and relaxing it with the learned potential PET-OMat"}, "values": {"log_moment_slope_with_log_volume": 1.85, "hydrostatic_bulk_modulus_GPa": 67.2}, "ground_state": {"method": "r²SCAN", "program": "dft", "energy_above_hull_meV_per_atom": 104, "magnetic_order": "antiferromagnetic"}, "notes_on_the_results": {"notes": ["With 2% less and more volume (steps of 0.02 in ln V), and the shape and atoms relaxed, in the same magnetic order, the pressure changes by +1.40 and −1.29 GPa, which is a bulk modulus of 67.2 GPa. Each 1% of volume changes a by 0.26%, b by 0.32% and c by 0.41%.", "The integral of the spin density's size, which is 1.03 μB per atom, changes by −3.90% when squeezed and by +3.49% when stretched, so d ln m/d ln V is 1.85."]}, "run_times": {"this_property": ["r²SCAN relaxation in a fixed cell, 6 runs (20 atoms, 240 k-points, spin-polarised): from 44 s to 88 s (both of those: 2 steps) on 16 vCPUs, summing to 6.9 min."]}}